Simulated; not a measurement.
{"formula": "LaMnSbO6", "space_group": "P312", "property": "surface energy and band edges", "of": {"face": "(1 1 -2 0)", "termination": "O, with O at 0.08 Å and O at 0.35 Å beneath it as cut"}, "method": {"name": "r²SCAN+U (U = 1.7 eV on Mn) on a slab, with HSE06 for the band edges that are marked so", "program": "dft", "known_error": "Magnets with a gap are untested, and on ten faces of other crystals ionisation energies were on average 0.8 eV too low in r²SCAN and 0.4 eV off in HSE06, and up to 1.7 and 1.1 too low. No slab in those tests had a U."}, "notes": ["The slab was started in the crystal's magnetic order, and no other was tried at the face.", "The band edges are the crystal's own, and leave out the face's states in the gap.", "The moments are sizes, for each element's outermost atoms, however deep those lie. Each is within a sphere whose radius is about 0.4 of its atom's shortest bond, so a change in that bond at the face changes the value by that alone.", "The cut breaks 4.3 La–O (2.45 Å), 4.3 Mn–O (1.91 Å) and 4.3 Sb–O (1.98 Å) bonds per nm², for the two new faces together.", "With a U, the d or f electrons at a face may have several states, and no other was sought.", "The slab is bare and stoichiometric. A learned potential (PET-OMat) chose its cut and starting positions, from which r²SCAN+U relaxed it, with its middle held. A reconstruction may have been missed.", "The values leave out spin–orbit coupling.", "The remaining notes are on the crystal's structure and ground state.", "In our tests on oxides, the gap in r²SCAN with a U missed measured ones by 0.5 eV on average, and was about as often too wide as too narrow.", "r²SCAN+U can choose the wrong magnetic order, or give one to a crystal that really has none."], "structure": {"cell": {"a": 5.13, "c": 5.225}, "sites": [["La", "1a", 0, 0, 0], ["Mn", "1d", "1/3", "2/3", 0.5], ["Sb", "1f", "2/3", "1/3", 0.5], ["O", "6l", 0.0107, 0.379, 0.2926]], "relaxed_in": "r²SCAN+U (U = 1.7 eV on Mn)", "starting_structure": "a calculated one, made by putting other elements into a structure from the Materials Project or the Crystallography Open Database and relaxing it with the learned potential PET-OMat", "slab": {"atoms": 108, "thickness_A": 15.4, "surface_cell": {"a": 8.89, "b": 10.45, "gamma": 90.0}}}, "values": {"surface_energy_J_per_m2": 1.44, "ionisation_energy_eV": 7.38, "electron_affinity_eV": 4.37, "ionisation_energy_hse06_eV": 8.21, "electron_affinity_hse06_eV": 3.94, "gap_at_face_eV": 1.78, "filled_surface_states_above_valence_top_eV": 0.71, "empty_surface_states_below_conduction_bottom_eV": 0.51, "tensile_surface_stress_averaged_over_directions_N_per_m": 0.8, "outer_atoms_move_out_from_slab_middle_A": {"O": -0.06}, "moment_within_spheres_of_topmost_atoms_μB": {"Mn": 2.43}, "their_moment_within_spheres_in_the_crystal_μB": {"Mn": 2.63}}, "ground_state": {"method": "r²SCAN+U", "program": "dft", "energy_above_hull_meV_per_atom": 0, "magnetic_order": "antiferromagnetic"}, "run_times": {"this_property": ["The learned potential PET-OMat, first guess at the structure, which DFT may not use (18 atoms): 7 s on 4 vCPUs (Intel Xeon).", "The learned potential PET-OMat, screening and relaxations of candidate slabs, 5 runs: from 75 s (at most 96 atoms, 1 face) to 6.5 min (at most 96 atoms, 9 faces) on 16 vCPUs (AMD EPYC), summing to 19 min.", "r²SCAN+U single point, 14 runs (spin-polarised): from 25 s (36 atoms, 6 k-points, cell with vacuum) to 11 min (54 atoms, 88 k-points, cell with vacuum) on 16 vCPUs (AMD EPYC), summing to 41 min.", "r²SCAN+U single point, 4 runs (18 atoms, spin-polarised): from 23 s (48 k-points) to 33 s (60 k-points) on 4 vCPUs (AMD EPYC), summing to 1.9 min.", "r²SCAN+U single point (90 atoms, 64 k-points, spin-polarised, cell with vacuum): 6.4 min on 32 vCPUs (AMD EPYC).", "r²SCAN+U relaxation in a fixed cell, 7 runs (spin-polarised, cell with vacuum): from 46 s (36 atoms, 8 k-points, 5 steps) to 38 min (90 atoms, 25 k-points, 27 steps) on 16 vCPUs (AMD EPYC), summing to 52 min.", "r²SCAN+U single point with band energies, 2 runs (spin-polarised, cell with vacuum): 1.8 min (54 atoms, 12 k-points, bands at 22 k-points) and 4.3 min (108 atoms, 6 k-points, bands at 14 k-points) on 16 vCPUs (AMD EPYC).", "r²SCAN+U single point with band energies, 2 runs (18 atoms, bands at 1 k-point, spin-polarised): 16 s (30 k-points) and 16 s (32 k-points) on 4 vCPUs (AMD EPYC).", "HSE06 single point with band energies (18 atoms, 30 k-points, bands at 2 k-points, spin-polarised): 73 s on 16 vCPUs (AMD EPYC).", "HSE06 single point, 3 runs (spin-polarised, cell with vacuum): from 2.0 min (36 atoms, 6 k-points) to 8.9 min (54 atoms, 9 k-points) on 16 vCPUs (AMD EPYC), summing to 16 min.", "Together these used 40 vCPU-hours.", "These runs were for 4 cuts of its faces together."]}}